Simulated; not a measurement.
{"formula": "Ca3AuSn3Bi2", "space_group": "P-62m", "property": "optical response and colour of a metal", "method": {"name": "r²SCAN+rVV10", "program": "dft", "known_error": "In our tests on 21 metals, its reflectance near 633 nm missed the measured one by 4 percentage points in the median, but by 19 to 28 in copper, TiN and AuAl₂, and in an earlier test by 38 in VN."}, "notes": ["The spectrum is that of independent particles, without local fields or spin–orbit coupling. The free electrons' damping isn't calculated, but taken as 0.1 eV. The transitions between bands are smeared by 0.1 eV, and their lifetimes, which would smooth peaks and dips, are left out.", "A reflectance is a flat surface's at normal incidence, and the colour is that of its mirror reflection in daylight. They and ε are means over polarisations. The film is free-standing and has that mean ε, and the sunlight is AM1.5G. The sphere is far smaller than the wavelength, and a value for a range is a mean over photon energy. The dip is the lowest clear local minimum from 390 to 750 nm, and its place is only rough.", "The lowest plasmon is taken as the first energy at which ε₁ rises through zero with an ε₂ under 2, or under 5 if that zero is sharp. The strongest peak of energy loss can lie far higher. Over 8 eV ε₁ often grazes zero, so the plasmon can be many eV wide, and another zero could have counted. Its energy hasn't been tested against measurement."], "values": {"unscreened_plasma_energy_of_free_electrons_eV": 4.55, "least_unscreened_plasma_energy_over_polarisations_eV": 3.57, "polarisation_of_plasmon_and_onset": "across c", "lowest_plasmon_eV": 11.46, "interband_onset_eV": null, "reflectance_percent": {"450 nm": 59, "550 nm": 53, "633 nm": 47, "650 nm": 47}, "permittivity_at_633_nm": {"ε1": 2.3, "ε2": 15}, "dip_in_reflectance": {"wavelength_nm": 640, "reflectance_percent": 47}, "interband_ε2": {"0.5 eV": 54, "0.75 eV": 38, "1 eV": 35, "1.25 eV": 20, "1.5 eV": 14, "2 eV": 15, "3 eV": 11, "5 eV": 8.0}, "colour_CIELAB": {"L*": 77, "a*": -4, "b*": -7, "C*": 8}, "sunlight_absorbed_by_an_opaque_piece_percent": 41, "daylight_through_a_10_nm_film_percent": 23, "width_of_hyperbolic_range_eV": 0.0, "absorption_of_a_small_sphere_in_water_um2_per_um3": {"400 to 700 nm": 14, "700 to 1350 nm": 7.8}, "mean_interband_ε2_from_800_to_2500_nm": 30}, "structure": {"cell": {"a": 8.172, "c": 4.386}, "sites": [["Ca", "3f", 0.3856, 0, 0], ["Au", "1a", 0, 0, 0], ["Sn", "3g", 0.7681, 0, 0.5], ["Bi", "2d", "1/3", "2/3", 0.5]], "relaxed_in": "r²SCAN+rVV10", "starting_structure": "a calculated one from the Alexandria database"}, "ground_state": {"method": "r²SCAN+rVV10", "program": "dft", "energy_above_hull_meV_per_atom": 77, "magnetic_order": "none"}, "notes_on_the_results": {"notes": ["The free electrons' plasma energy is 4.55 eV (5.0 across c and 3.6 along c). The plasmon is given for light polarised across c, where the crystal conducts best. That polarisation's ε₁ first rises through zero at 2.01 eV, but with an ε₂ of 19 that is too damped to count as a plasmon. The lowest zero that is sharp, or has little loss, is the plasmon at 11.46 eV.", "Up to 8 eV, the mean ε₂ of the transitions between bands has a local peak of 22 at 2.3 eV. For light polarised across c, the ε₂ of the transitions between bands is already over 1 at 0.3 eV, the lowest energy that is looked at, so no onset is given. A clear window, in which it stays under 1 just above the plasmon, is looked for only where the plasmon lies under 5 eV.", "At 633 nm, by axis, ε is −0.90 + 18i across c and 8.8 + 7.9i along c. Depending on the polarisation, it reflects 53% across c and 33% along c, a contrast of 20 points.", "The absorption of a small sphere of it in water has no strong, clear peak between 0.5 and 5 eV, but rises to 81 μm² per μm³ by 5 eV. The sphere's plasmon needs ε₁ near −3.5 and a small ε₂.", "From 3.14 eV to 4.34 eV, ε₁ is negative for one polarisation and positive for another, and that is the widest of several such stretches. But to count as hyperbolic it has to be larger in size than ε₂ in both, and no such range is 0.05 eV wide. Within that stretch it comes nearest at 3.60 eV, where ε is −6.4 + 8.9i across c and 2.9 + 9.1i along c."]}, "run_times": {"this_property": ["r²SCAN+rVV10 single point with independent-particle optics (9 atoms, 270 k-points, 147 bands, k·p interpolation between the k-points): 2.1 min on 4 vCPUs (AMD EPYC)."]}}